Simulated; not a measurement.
{"formula": "BaAgScS3", "space_group": "Pnma", "property": "point defect", "of": {"defect": "Ag vacancy"}, "method": {"name": "HSE06 supercell at one k-point, with the atoms held where r²SCAN left them after a search in PBEsol, and corrected for its size", "program": "VASP 6.6.1, with our DFT code for the band gap and the permittivities, and pydefect 0.10.1 for the correction"}, "notes": ["Charges from +1 to −1 were calculated, in a supercell of 72 atoms whose images lie 10.1 Å apart. There, at one mean-value k-point, away from Γ, VASP relaxed six defect structures with PBEsol, and then, with r²SCAN, the best at each charge that the defect held. A relaxation stops, often at its first step in the second functional, once it is predicted to gain under 4 meV more in the first or 8 meV in the second, and that gain is counted. One that runs out of steps may have up to 50 meV left. The size correction (after Kumagai and Oba) uses a static permittivity of 13 to 20 by axis.", "The remaining notes are on the crystal's structure and ground state.", "r²SCAN puts Cu's and Ag's filled d levels too high, so such a compound's gap is typically 0.6 to 1.1 eV too narrow, and can close."], "structure": {"cell": {"a": 13.721, "b": 4.006, "c": 10.132}, "sites": [["Ag", "4c", 0.0047, 0.25, 0.0959], ["Ba", "4c", 0.2651, 0.25, 0.5464], ["Sc", "4c", 0.4837, 0.25, 0.838], ["S", "4c", 0.1073, 0.25, 0.8612], ["S", "4c", 0.136, 0.25, 0.2666], ["S", "4c", 0.4097, 0.25, 0.0684]], "relaxed_in": "r²SCAN", "starting_structure": "a calculated one from the Open Quantum Materials Database"}, "values": {"host_band_gap_eV": 1.88, "stable_charges": [0, -1], "transition_levels": [{"charges": "0/-1", "above_valence_band_eV": 0.15, "below_conduction_band_eV": 1.73}]}, "ground_state": {"method": "r²SCAN", "program": "our DFT code", "energy_above_hull_meV_per_atom": 22, "magnetic_order": "none"}, "notes_on_the_results": {"notes": ["VASP then ran HSE06 on two of the defect's structures and on the perfect cell, with the atoms held. Those are the states that were stable in r²SCAN or might become so, and the hybrid hasn't tested any other charge. The valence-band top is the perfect cell's highest level, moved by r²SCAN's step from its k-point to the true top, and the gap of 1.9 eV is HSE06's by our DFT code.", "As the Fermi level rises through the gap, the defect's charge goes from 0 to −1. (0/−1) lies 0.15 eV above the valence-band top and 1.73 eV below the conduction-band bottom. No positive state was found to be stable in the gap.", "Counting from the valence-band top, the study from r²SCAN's energies, in the same gap, has (0/−1) at 0.37 eV. Not all of that study's levels are settled.", "At a charge of −1, its 4 nearest S (at first 2.50 to 2.76 Å away) move by up to 0.1 Å outwards and 0.1 Å inwards, and its 2 nearest Ag (at first 2.79 Å away) move about 0.25 Å inwards. At a charge of 0, with one unpaired electron and 76% of the atoms' spin on six S and two Ag, its 4 nearest S (at first 2.50 to 2.76 Å away) move about 0.05 Å inwards, and its 2 nearest Ag (at first 2.79 Å away) move about 0.25 Å inwards."], "on_the_method": {"known_error": "This sort of defect wasn't checked systematically, but donors' levels deeper than 0.1 eV were 0.3 eV from measured ones on average, and anion vacancies' 0.5 eV."}}, "run_times": {"this_property": ["Our DFT code, r²SCAN single point (24 atoms, 20 k-points): 15 s on 4 vCPUs (Intel Xeon).", "Our DFT code, HSE06 single point (24 atoms, 32 k-points): 2.3 min on 32 vCPUs (Intel Xeon).", "Our DFT code, r²SCAN single point with band energies (24 atoms, 63 k-points, bands at 4 k-points): 12 s on 16 vCPUs (Intel Xeon).", "Our DFT code, r²SCAN DFPT Γ-point phonons, permittivity and Born charges with their ground state (24 atoms, 48 k-points, further k-points of its own for the field's response): 4.8 min on 16 vCPUs (Intel Xeon).", "pydefect, finite-size charge corrections, 11 runs: 2 to 3 s each on 4 vCPUs (AMD EPYC), summing to 25 s.", "Its runs, timed or not, include those on the perfect crystal, and the semilocal search for the defect's structures."]}}